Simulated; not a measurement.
{"formula": "RuSn4", "space_group": "I4/mmm", "property": "relaxed structure and formation energy", "method": {"name": "r²SCAN", "program": "dft", "known_error": "On alloys and other crystals with few anions or none in our tests, it missed measured formation enthalpies by 0.05 eV per atom and volumes by 1.5% on average. Its competing phases and elements may have used any of our builds. Put on one zero, their energies agreed within 0.13 meV per atom in nine of ten, but about one magnetic run in fifty ended in another state."}, "notes": ["The values with spin–orbit coupling rest on a further run, with no atom moved. All the others leave it out.", "The hull is built from a list of measured and predicted phases of these elements, in the same method. Most of those were relaxed by a learned potential and then loosely by DFT, which in a few left the potential's cell as it was.", "In our tests the cohesive energies of 22 transition metals missed by 0.4 eV per atom on average, and a compound carries its elements' errors in proportion.", "The states at the Fermi level are averaged over about 0.1 eV.", "The formation energy is relative to hcp Ru and grey Sn.", "Our list of phases has no other structure of this formula, so none was compared.", "r²SCAN puts grey tin, the reference for Sn, about 0.1 eV per atom too far below white tin, the metal (against the real difference in Mehl et al., arXiv:2010.07168). So a metal's formation energy can be about 0.1 eV too high for each Sn atom, as our fit to measured intermetallics also finds, with a wide scatter. That changes its energy above the hull only where elemental Sn is a competing phase."], "values": {"formation_energy_eV_per_atom": -0.029, "energy_above_hull_meV_per_atom": 81, "cohesive_energy_eV_per_atom": 3.9, "band_gap_eV": 0.0, "states_at_fermi_level_per_eV_per_atom": 0.44, "unenhanced_sommerfeld_coefficient_mJ_per_K2_per_mol_of_atoms": 1.04, "density_g_per_cm3": 7.93, "volume_Å3_per_atom": 24.11, "magnetic_order": "none", "formation_energy_with_spin_orbit_eV_per_atom": -0.027, "band_gap_with_spin_orbit_eV": 0.0, "states_at_fermi_level_with_spin_orbit_per_eV_per_atom": 0.45, "dimensions_of_bonding": 3, "is_polar": false, "nearest_neighbours_Å": {"Ru–Sn": 2.73}, "neighbours": {"Ru": "8 Sn at 2.73 Å [cube]", "Sn": "2 Ru at 2.73 Å and 6 Sn (1 at 2.93, 4 at 3.15 and 1 at 3.17 Å)"}, "lowest_mixture_of_other_formulas": [{"formula": "Ru3Sn7", "space_group": "Im-3m", "share_of_atoms": 0.667, "formation_energy_eV_per_atom": -0.166, "structure_is_from": "the Materials Project"}, {"formula": "Sn", "share_of_atoms": 0.333}], "energy_above_that_mixture_meV_per_atom": 81}, "structure": {"cell": {"a": 4.448, "c": 12.185}, "sites": [["Ru", "2a", 0, 0, 0], ["Sn", "8g", 0, 0.5, 0.1299]], "relaxed_in": "r²SCAN", "before_relaxation": {"source": "a calculated one from the Alexandria database", "space_group": "Ccce", "origin_choice": 2, "cell": {"a": 6.314, "b": 12.085, "c": 6.309}, "sites": [["Ru", "4a", 0, 0.25, 0.25], ["Sn", "16i", 0.1903, 0.1222, 0.5608]]}}, "notes_on_the_results": {"notes": ["DFT reaches this structure both by itself and after a learned potential has taken the relaxation's first steps. No distortion of lower symmetry was looked for, except any that an order of spins or orbitals brings, so the crystal may be unstable against one.", "The crystal's relaxation began in space group Ccce with 10 atoms in the primitive cell, and ended within 0.03 Å of the higher symmetry of space group I4/mmm.", "No lower state came from starting with parallel or opposed spins."]}, "run_times": {"relaxation_and_ground_state": ["The learned potential PET-MAD, first guess at the structure, which DFT may not use (10 atoms): 13 s on 4 vCPUs (AMD EPYC).", "r²SCAN single point, 16 runs: from 4 s (5 atoms, 256 k-points, spin-polarised, light settings) to 52 s (20 atoms, 72 k-points, spin-polarised, light settings) on 4 vCPUs, summing to 3.6 min.", "r²SCAN single point, 4 runs (spin-polarised, light settings): from 5 s (10 atoms, 144 k-points) to 18 s (20 atoms, 80 k-points) on 16 vCPUs, summing to 46 s.", "r²SCAN relaxation, 5 runs: from 6 s (5 atoms, 288 k-points, 3 steps) to 96 s (10 atoms, 360 k-points, 8 steps) on 4 vCPUs (Intel Xeon), summing to 3.5 min.", "r²SCAN relaxation (10 atoms, 144 k-points, 2 steps): 7 s on 16 vCPUs (Intel Xeon 6975P-C).", "r²SCAN single point with band energies (5 atoms, 400 k-points, bands at 172 k-points): 16 s on 4 vCPUs (Intel Xeon Platinum 8488C).", "r²SCAN single point with density of states (5 atoms, 147 k-points, 1,176-point k-mesh for the density of states): 5 s on 4 vCPUs (AMD EPYC).", "r²SCAN+SOC single point with density of states (5 atoms, 147 k-points, 1,176-point k-mesh for the density of states): 11 s on 16 vCPUs (AMD EPYC).", "Together these used 48 vCPU-minutes."]}}